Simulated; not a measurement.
{"title": "A matched pair for the selective deposition of Mo: MoCl₅, with no inhibitor, on W(110) and on Si₃N₄", "precursor": "MoCl₅ [molybdenum pentachloride]", "co-reactant": "H₂ [hydrogen]", "series": ["Selective deposition: each precursor, with no inhibitor, on two surfaces. The first is bare W(110), and the second is amorphous Si₃N₄ with 4.3 NH₂ and 4.3 NH per nm²"], "method": "Plane-wave PAW DFT, on periodic slabs. Learned potentials quenched any glass and proposed the poses and paths, and r²SCAN+rVV10 refined the lowest, so it gives the structures, bond lengths and charges. The other functionals' energies are single points on those structures, with hybrids only where the slab has a gap. A lower pose or path may exist, and only a few sorts of first reaction were searched.", "known_errors": "Such calculations failed our test of whether they predict a measured selectivity. A kinetic rule, which we fixed beforehand, turned their energies into a call of growth on one surface, on the other, or with no selectivity. It was right for 22 of 50 published cases (44%), where always saying “no selectivity” is right for 25. Of the 25 selective cases it got 6 and had 3 backwards, and it called 9 of the other 25 selective. Where all the functionals agreed it was right for 19 of 38. On 24 further cases it got 11, as does that same guess. This tests the slabs, the energies and that rule together, and says nothing of any one energy's accuracy. The simpler comparisons of rates that are given here weren't tested themselves, and neither they nor the methods' agreement should be read as a forecast of whether or where a film grows. Each surface is one small, ideal patch, which is taken to stay as it is. A rate is that of the most reactive site that was found, however scarce, so a face with few such sites can seem as reactive as one with many. Steps, grain boundaries, dirt, later reactions, the precursor's decomposition in the gas and the growth of nuclei are left out, so a ratio of first steps' rates isn't a film's selectivity. This method's transition states missed our check against measurements: r²SCAN+rVV10 put 18 of 19, mostly of small molecules on silicon and metals, lower against the gas than experiments do, and was off by 0.38 eV on average (76% of their mean size, or 3.7 decades in a rate at 250 °C), and rev-vdW-DF2 by 0.30 eV (59%). A second check judged r²SCAN+rVV10's mean errors by pass marks that we fixed beforehand. Its measurements are mostly of small molecules, and its desorptions mostly of weakly bound ones, near 200 K. The 55 free-energy barriers to desorption from metals were 22% off, mostly too high, which passes, but is no better than guessing one value for all (rev-vdW-DF2 was 30% off, mostly too low, and misses). Without Au and Ag r²SCAN+rVV10's error is 32%, which would miss. The 31 on bare oxides and graphite were 18% off, which passes (rev-vdW-DF2 was 29% off, and misses). The 20 prefactors of desorption were 1.5 decades off, mostly too high, which only just passes, but is no better than guessing one value for all. The 16 free-energy barriers to a first reaction on metals were 26% off, mostly too low, which misses (rev-vdW-DF2 was 26% off, mostly too low, and misses). The 14 free-energy barriers to a layer's decomposition on metals were 51% off, mostly too high, which misses, and is no better than guessing one value for all (rev-vdW-DF2 was 50% off, and misses). The worst was four times too high, in a perfect layer that left its fragments no free site, and 3 more layers gave no value. The 10 chances that a precursor reacts at a collision were 4.2 decades off, too high in 8, which misses, and is no better than guessing one value for all (rev-vdW-DF2 was 4.0 decades off, too high in 8, and misses). About half of those references are our estimates from the dose that saturates a face, whereas the calculation is for its best site. The 12 chances that H₂ or CH₄ reacts at a collision with a metal were 1.6 decades off, too high in 12, which passes (rev-vdW-DF2 was 1.0 decades off, too high in 10, and passes). The 43 full layers' densities were 27% off, which misses. On metals the outcome was right for 42 of 43 molecules that react on heating, and 18 of 27 that leave whole, which misses. Another 5 of its slowest cases hadn't ended. No rate was checked for a precursor of Mo, Ru or Hf, on a native oxide, or for any precursor on a layer. The Si₃N₄ slab isn't in its lowest form. The values here count from the slab as it was prepared, unless they say otherwise.", "definitions": "Energies are electronic ones, in eV, with no zero-point term. A binding energy, a top and a reaction energy count from the surface and the molecule apart, and are negative where they lie lower. A reaction's top is its highest saddle, or what stands in for one, and its products may lie higher still. Its barrier is that top above the whole molecule's bound state, as it's given. No barrier was searched between that state and the gas or a path's start, so the desorption barrier is taken as the binding's size. A reaction's values are those of the site where its path was followed, and its product may lie lower at another. A table of the fastest reaction's rates takes each method's own fastest at each temperature. A star marks what is bound to the surface, and ·H a molecule or ligand that has taken up a hydrogen.", "rates": {"about": "Rates are by transition-state theory, from each named method's energies on r²SCAN+rVV10's structures, with a value for each temperature. The spread is the range of the methods' logarithms. rev-vdW-DF2 and optB88-vdW are close kin, so their agreement shows little. Gases are ideal, with their translation, rigid rotation, symmetry number and spin. Calculated vibrations are r²SCAN+rVV10's harmonic ones, of the whole molecule and of the surface's light atoms that it engages. A small imaginary one counts as real, and any under 50 cm⁻¹ is raised to that. Estimated vibrations come from a rule of ours, which turns a gas's rigid motions into soft vibrations and is fitted to calculated ones, so their prefactors are only typical ones. On 919 calculated states, most of them outside that fit, it misses the free energy's thermal part by 12% on average (about 13-fold in a rate at 280 °C), and by far more with bulky ligands, so it's shifted to match a like calculated state where there is one. Every site is taken to cover 0.2 nm², to match the calculated one, to ignore its neighbours and to trap each molecule that strikes it while it's empty. Desorption follows from that by detailed balance. “At once” marks a constant over kT/h, about 10¹³ s⁻¹, where this theory fails and no spread is given. A reaction's rate is how fast an unreacted site is converted for good, if that were its only reaction. A product can fall back until its by-product leaves, or until a further step uses it up, which is assumed to take a second. Only the time that a site spends unreacted is counted, so a rate can exceed that step's. An H atom that splits off an arriving molecule on a metal is assumed not to return. The rate includes the wait for a molecule, so it can't exceed the collisions, and methods that all reach that limit may still differ on the barrier. Tunnelling, other conformers and a weakly bound molecule's free gliding are left out, so the spread isn't the whole error. These are single steps on an ideal face, and not rates of growth.", "celsius": [250, 400, 550], "pressures_Pa": {"co-reactant": 100}}, "surfaces": {"W(110)": {"is": "bare W(110)", "work_function_eV": {"r²SCAN+rVV10": 4.99}}, "Si₃N₄": {"is": "amorphous Si₃N₄ with 4.3 NH₂ and 4.3 NH per nm²", "note": "This is one patch of 1.2 nm² of one glass, whose sites differ from each other and from other patches'. Its top has tetrahedra that share an edge, which may be unusually reactive.", "slab's_band_edges_from_the_vacuum_eV": {"r²SCAN+rVV10": {"highest_filled": -4.53, "lowest_empty": -0.76}, "HSE06-D3(BJ)": {"highest_filled": -5.15, "lowest_empty": -0.75}}}}, "precursor_on_the_clean_surfaces": {"W(110)": {"cell": "1.13 nm², 64 atoms before the gas, 3×3 k-points and 510 eV", "doubts": ["Some of these results are doubtful; see the notes after them."], "whole_molecule": {"held_by": "4 bonds between its Mo and the face's W and 6 bonds between its Cl and the face's W", "shortest_distances_Å": {"its Mo to the face's W": 2.74, "its Cl to the face's W": 2.42}, "its_most_stretched_bond": "Mo–Cl, by 18%", "bader_charge_of_the_bound_molecule_e": -1.73, "binding_energy_eV": {"r²SCAN+rVV10": -6.79, "rev-vdW-DF2": -6.19, "optB88-vdW": -6.05, "spread": "0.74 eV (11%)"}, "vibrations": "calculated", "desorption": {"log10_prefactor_per_second_at_400_C": 18.0, "log10_rate_constant_per_second": {"r²SCAN+rVV10": [-46.1, -31.8, -22.7], "rev-vdW-DF2": [-40.3, -27.3, -19.1], "optB88-vdW": [-39.0, -26.3, -18.2], "spread": [7.1, 5.5, 4.5]}}}, "fastest_reaction_by_r²SCAN+rVV10_at_400_C": {"equation": "MoCl₅ → MoCl₄* + Cl*", "doubts": ["Some of these results are doubtful; see the notes after them."], "sort": "scission of its Mo–Cl bond", "lengths_at_its_top_Å": {"Mo–Cl, parting": 2.69}, "bader_charge_of_the_gas's_atoms_at_its_end_e": -1.92, "vibrations": "calculated", "log10_prefactor_per_second_at_400_C": 12.5, "notes_on_the_results": {"doubts": ["By r²SCAN+rVV10 at 400 °C its product mostly falls back, so its rate rests on the assumed further step, and would be higher if that is quicker, as when its parts move apart on the metal or one of them desorbs."]}}, "notes_on_the_results": {"doubts": ["The search for poses also met a reacted state (MoCl₅ → MoCl₃* + Cl* + Cl*) at about -7.4 eV in r²SCAN+rVV10, below the bound molecule and every product on the surface that is given. No path to it is given, so the molecule may be held more firmly than these values and rates suggest."]}}, "Si₃N₄": {"cell": "1.16 nm², 105 atoms before the gas, 1×1 k-points and 510 eV", "doubts": ["Some of these results are doubtful; see the notes after them."], "whole_molecule": {"held_by": "1 bond between its Mo and the face's N and 2 hydrogen bonds between its Cl and the face's H", "shortest_distances_Å": {"its Mo to the face's N": 1.88, "its Cl to the face's H": 2.08}, "its_most_stretched_bond": "Mo–Cl, by 10%", "bader_charge_of_the_bound_molecule_e": -0.68, "binding_energy_eV": {"r²SCAN+rVV10": -2.49, "rev-vdW-DF2": -2.27, "optB88-vdW": -2.47, "HSE06-D3(BJ)": -2.83, "spread": "0.56 eV (22%)"}, "vibrations": "calculated", "desorption": {"log10_prefactor_per_second_at_400_C": 18.3, "log10_rate_constant_per_second": {"r²SCAN+rVV10": [-4.3, 0.8, 3.9], "rev-vdW-DF2": [-2.2, 2.4, 5.2], "optB88-vdW": [-4.1, 0.9, 4.1], "HSE06-D3(BJ)": [-7.5, -1.8]}}}, "fastest_reaction_by_r²SCAN+rVV10_at_400_C": {"equation": "N–H* + MoCl₅ → N–MoCl₄* + HCl", "sort": "exchange of its Cl with the face's N–H", "lengths_at_its_top_Å": {"N–H, parting": 3.25, "Mo–Cl, parting": 3.53, "Mo–N, forming": 1.92}, "vibrations": "calculated", "log10_prefactor_per_second_at_400_C": 12.4, "notes_on_the_results": {"doubts": ["At its path's end the HCl has given its proton to another atom, so its desorption energy includes its forming again."]}}, "other_reactions": [{"equation": "MoCl₅ → MoCl₅*, with new covalent bonds", "notes_on_the_results": {"doubts": ["At 400 °C its product mostly falls back."]}}], "notes_on_the_results": {"doubts": ["One of the face's protons moved to, or well towards, another atom under the bound molecule. The binding includes that, and no barrier to it was searched for."]}}}, "co_reactant_on_the_clean_surface": {"W(110)": {"cell": "1.13 nm², 64 atoms before the gas, 3×3 k-points and 510 eV", "doubts": ["Some of these results are doubtful; see the notes after them."], "whole_molecule": {"held_by": "2 bonds between its H and the face's W", "shortest_distances_Å": {"its H to the face's W": 1.87}, "its_most_stretched_bond": "H–H, by 21%", "bader_charge_of_the_bound_molecule_e": -0.18, "binding_energy_eV": {"r²SCAN+rVV10": -0.57, "optB88-vdW": -0.35}, "vibrations": "calculated", "desorption": {"log10_prefactor_per_second_at_400_C": 14.6, "log10_rate_constant_per_second": {"r²SCAN+rVV10": [9.7, 10.8, 11.5], "rev-vdW-DF2": [11.1, 11.9, 12.4], "optB88-vdW": [11.8, 12.5, 12.8], "spread": [2.1, 1.7]}}}, "fastest_reaction_by_r²SCAN+rVV10_at_400_C": {"equation": "H₂ → H* + H*", "doubts": ["Some of these results are doubtful; see the notes after them."], "sort": "scission of its H–H bond", "lengths_at_its_top_Å": {"H–H, parting": 1.04}, "bader_charge_of_the_gas's_atoms_at_its_end_e": -0.98, "barrier_eV": {"r²SCAN+rVV10": 0.03, "rev-vdW-DF2": 0.04, "optB88-vdW": 0.05, "spread": "0.02 eV"}, "top_eV": {"r²SCAN+rVV10": -0.55, "rev-vdW-DF2": -0.38, "optB88-vdW": -0.3, "spread": "0.25 eV (45%)"}, "reaction_energy_eV": {"r²SCAN+rVV10": -1.77, "rev-vdW-DF2": -1.44, "optB88-vdW": -1.34, "spread": "0.43 eV (24%)"}, "vibrations": "calculated", "log10_prefactor_per_second_at_400_C": 13.0, "notes_on_the_results": {"doubts": ["By r²SCAN+rVV10 at 400 °C its H could return within a second, so its rate holds only if that H is carried off."]}}, "log10_rate_of_the_fastest_reaction_per_site_per_second": {"r²SCAN+rVV10": [6.2, 6.2, 6.1], "rev-vdW-DF2": [6.2, 6.1, 6.0], "optB88-vdW": [6.2, 6.0, 5.8], "spread": [0.0, 0.2, 0.3]}, "notes_on_the_results": {"doubts": ["The bound molecule has a bond far longer than in the gas (H–H, by 21%), so it's only loosely called whole."]}}}, "co_reactant_on_what_the_precursor_leaves_at_250_C": {"Si₃N₄": {"cell": "1.16 nm², 109 atoms before the gas, 1×1 k-points and 510 eV", "whole_molecule": {"held_by": "no bond or hydrogen bond, going by distances", "shortest_distances_Å": {"its H to the face's Si": 3.28}, "bader_charge_of_the_bound_molecule_e": 0.0, "binding_energy_eV": {"r²SCAN+rVV10": -0.08, "rev-vdW-DF2": -0.08, "optB88-vdW": -0.11, "HSE06-D3(BJ)": -0.1, "spread": "0.03 eV"}, "vibrations": "calculated", "desorption": {"log10_prefactor_per_second_at_400_C": 12.3, "log10_rate_constant_per_second": {"r²SCAN+rVV10": [12.7, 12.6, 12.6], "rev-vdW-DF2": [12.7, 12.6, 12.6], "optB88-vdW": [12.4, 12.4, 12.4], "HSE06-D3(BJ)": [12.5, 12.5, 12.4], "spread": [0.3, 0.2, 0.2]}}}, "fastest_reaction_by_r²SCAN+rVV10_at_400_C": {"equation": "MoCl₄* + H₂ → MoHCl₃* + HCl", "sort": "transfer of its hydrogen to the fragment's Cl", "lengths_at_its_top_Å": {"H–H, parting": 1.75, "Mo–Cl, parting": 3.37, "Mo–H, forming": 1.72}, "barrier_eV": {"r²SCAN+rVV10": 0.92, "rev-vdW-DF2": 0.91, "optB88-vdW": 0.97, "HSE06-D3(BJ)": 0.92, "spread": "0.06 eV (7%)"}, "top_eV": {"rev-vdW-DF2": 0.83, "optB88-vdW": 0.86, "HSE06-D3(BJ)": 0.83}, "reaction_energy_with_the_by_product_in_the_gas_eV": {"r²SCAN+rVV10": 0.94, "rev-vdW-DF2": 0.95, "optB88-vdW": 1.07, "HSE06-D3(BJ)": 0.8, "spread": "0.27 eV (29%)"}, "the_same_with_the_product_settled_to_a_lower_form_which_the_rates_do_not_use_eV": {"r²SCAN+rVV10": 0.68, "rev-vdW-DF2": 0.7, "optB88-vdW": 0.82, "HSE06-D3(BJ)": 0.48, "spread": "0.34 eV (50%)"}, "desorption_barrier_of_the_by_product_eV": {"r²SCAN+rVV10": 0.44, "rev-vdW-DF2": 0.34}, "vibrations": "calculated", "log10_prefactor_per_second_at_400_C": 9.4, "notes_on_the_results": {"doubts": ["At its path's end the HCl has given its proton to another atom, so its desorption energy includes its forming again."]}}, "log10_rate_of_the_fastest_reaction_per_site_per_second": {"r²SCAN+rVV10": [-6.5, -4.4, -3.0], "rev-vdW-DF2": [-6.4, -4.3, -3.0], "optB88-vdW": [-6.7, -4.5, -3.1], "HSE06-D3(BJ)": [-6.3, -4.3, -2.9], "spread": [0.2, 0.2]}}}, "comparison": {"about": "These are calculated steps on ideal slabs, and no forecast of whether or where a film grows, even where the methods agree. A rule that we built on such steps called 22 of 50 published cases of selective deposition rightly (44%), where always saying “no selectivity” gets 25. What follows comes from the same states as the rates above. The precursor's uptake is how often an empty site gains it for at least a second. Where the bound molecule stays that long, every collision is assumed to count, less any that a calculated saddle before that state turns back. Otherwise it's the collisions times the chance of its likeliest reaction that leaves its central atom there. It has a range where a product can fall back or carry that atom off, or where the whole molecule, if it ignored its neighbours, would fill most sites but leaves within a second, as the further step that uses that state up takes a second or no time. Where r²SCAN+rVV10 has a by-product leave within that second, its calculated exit is the further step, and gives no range.", "log10_of_the_precursor's_uptake_on_W(110)_over_that_on_Si₃N₄": {"r²SCAN+rVV10": [0.0, 0.1, 0.5], "rev-vdW-DF2": [0.0, 0.5, "0.4 to 1.4"], "optB88-vdW": [0.0, 0.0]}, "at_400_C": "By r²SCAN+rVV10, on W(110) the precursor binds by 6.8 eV and stays, and is assumed to be taken up at every collision, which is an upper limit, as any barrier on its way in is left out. On Si₃N₄ the precursor is taken up by reacting (N–H* + MoCl₅ → N–MoCl₄* + HCl), at about 10^4 s⁻¹. On Si₃N₄ that uptake is an empty site's, but most sites hold the whole molecule, and so react at about 10^2 s⁻¹. Its calculated uptake is within tenfold on the two by all 3 methods. It's over 1 s⁻¹ on both by all 3 methods."}, "run_times": {"about": "Measured hours of all the calculations that this pair draws on, most of which other records share. A card is a GPU.", "programs": ["dft", "dft", "PET-MAD-S 1.6.0", "simple-dftd3 1.7"], "r²SCAN+rVV10": {"core_hours": 269.31}, "rev-vdW-DF2": {"core_hours": 17.36}, "optB88-vdW": {"core_hours": 16.23}, "HSE06-D3(BJ)": {"core_hours": 1.09, "card_hours": 0.09}, "ωB97M-V": {"core_hours": 3.17}, "searches, and other runs": {"core_hours": 73.51, "card_hours": 0.09}}}